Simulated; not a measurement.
{"formula": "NaLuS2", "space_group": "R-3m", "property": "relaxed structure and ground state", "method": {"name": "vdW-DF-cx", "program": "VASP 6.6.1", "in_general": "The crystal is relaxed with density functional theory in VASP, a plane-wave PAW code, using vdW-DF-cx, a nonlocal van der Waals functional, with spin. DFT starts from a learned potential's guess (PET-MAD or PET-OMat) where that lies near the starting structure, and from the starting structure too where the guess goes far. A few collinear magnetic orders are tried wherever a moment survives, and the relaxation keeps the starting symmetry unless such an order lowers it. All this is at 0 K, for perfectly ordered crystals, without zero-point energy, spin–orbit coupling or a Hubbard U. VASP gives the energies, forces and stresses, and our own optimiser moves the atoms and the cell, with the stress corrected for the finite cutoff."}, "values": {"volume_Å3_per_atom": 21.38, "density_g_per_cm3": 5.09, "formation_energy_eV_per_atom": -1.908, "band_gap_eV": 2.18, "least_direct_gap_eV": 3.14, "magnetic_order": "none"}, "structure": {"cell": {"a": 3.864, "c": 19.848}, "sites": [["Na", "3a", 0, 0, 0], ["Lu", "3b", 0, 0, 0.5], ["S", "6c", 0, 0, 0.2413]], "relaxed_in": "vdW-DF-cx", "starting_structure": "a measured one from the Crystallography Open Database", "before_relaxation": {"space_group": "R-3m", "cell": {"a": 3.891, "c": 19.85}, "sites": [["Na", "3a", 0, 0, 0], ["Lu", "3b", 0, 0, 0.5], ["S", "6c", 0, 0, 0.2415]]}}, "measured": ["Measured at 300 K: a = 3.891 Å and c = 19.850 Å (Fábry et al., Acta Crystallographica C, 2014; COD 2019541). The relaxed volume is 1.4% smaller. In the measured cell, the relaxed fractional coordinates put every atom within 0.01 Å of its measured place."], "notes_on_the_results": {"notes": ["Relaxed NaLuS₂: space group R-3m, 4 atoms in the primitive cell, 21.38 Å³ per atom, 5.09 g/cm³", "Neighbours: Na has 6 S at 2.88 Å [NaS₆ octahedron, angles 84 to 96°]. Lu has 6 S at 2.68 Å [LuS₆ octahedron]. S has 3 Lu at 2.68 Å and 3 Na at 2.88 Å. The shortest Na–Na distance is 3.86 Å, Lu–Lu 3.86 Å and Na–Lu 3.99 Å.", "Formation energy: −1.908 eV per atom, from bcc Na (space group Im-3m), hcp Lu (space group P6_3/mmc) and orthorhombic S₈ (space group Fddd).", "Magnetism: no moments survive from a start with parallel spins.", "Band gap (vdW-DF-cx): 2.18 eV, indirect, from Γ to the zone-boundary point k = (0, 0.5, 1). The least direct gap is 3.14 eV, at the zone-boundary point k = (0, 0.5, 1). Here k is in the reciprocal axes of the conventional cell."]}, "run_times": {"this_calculation": ["VASP, vdW-DF-cx single point, 2 runs (4 atoms): 20 s (64 k-points, spin-polarised, light settings) and 34 s (256 k-points) on 16 vCPUs.", "The learned potential PET-OMat, finite-difference Hessian to precondition DFT's relaxation (4 atoms): 10 s on 4 vCPUs (Intel Xeon).", "VASP, vdW-DF-cx relaxation (4 atoms, 64 k-points, 3 steps): 54 s on 16 vCPUs (Intel Xeon).", "VASP, vdW-DF-cx single point with band energies (4 atoms, 108 k-points, bands at 96 k-points): 39 s on 16 vCPUs (Intel Xeon).", "Together these used 40 vCPU-minutes."]}}